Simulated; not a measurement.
{"formula": "Hf2RuPdSb2", "space_group": "I-42d", "property": "effective masses", "method": {"name": "r²SCAN without spin–orbit coupling or phonons, as the bare bands' conductivity masses, averaged over each edge's carriers at 300 K", "program": "The DFT code and BoltzTraP2 26.3.1", "known_error": "We have no test on the edges of a gap that may lie between d levels, whose masses depend strongly on the functional."}, "notes": ["A carrier's mass is the harmonic mean over directions.", "The distance to the next band is the least at one k-point, among the states within 0.1 eV of the edge.", "Coordinates of k are in the reciprocal axes of the conventional cell."], "caution": "The crystal's structure or ground state is in some doubt; see the notes after the results.", "values": {"electron_mass_mₑ": 0.83, "electron_masses_by_direction_mₑ": {"in the ab plane": 0.72, "along c": 1.2}, "electron_density_of_states_mass_mₑ": 1.2, "effective_density_of_conduction_states_at_300_K_per_cm3": 3.5e+19, "conduction_bottom_at": "near k = (0, 0, 0.78)", "distance_to_the_next_conduction_band_eV": 0.0, "hole_mass_mₑ": 0.55, "hole_masses_by_direction_mₑ": {"in the ab plane": 0.55, "along c": 0.53}, "hole_density_of_states_mass_mₑ": 1.5, "effective_density_of_valence_states_at_300_K_per_cm3": 4.8e+19, "valence_top_at": "Γ", "distance_to_the_next_valence_band_eV": 0.0}, "structure": {"cell": {"a": 6.305, "c": 12.571}, "sites": [["Hf", "8d", 0.244, 0.25, 0.125], ["Ru", "4a", 0, 0, 0], ["Pd", "4b", 0, 0, 0.5], ["Sb", "8d", 0.7554, 0.25, 0.125]], "relaxed_in": "r²SCAN", "starting_structure": "a calculated one from the Open Quantum Materials Database"}, "ground_state": {"method": "r²SCAN", "program": "dft", "energy_above_hull_meV_per_atom": 0, "magnetic_order": "none"}, "notes_on_the_results": {"notes": ["The remaining notes are on the crystal's structure and ground state.", "Without spin–orbit coupling, a narrow gap in r²SCAN of a compound of Sb, Te, Hg or Tl can be too wide as well as too narrow."]}, "run_times": {"this_property": ["r²SCAN single point with band energies (12 atoms, 5×5×5 k-mesh, bands at 27 k-points): 45 s on 4 vCPUs (AMD EPYC).", "r²SCAN single point with band energies, 5 runs (12 atoms, 5×5×5 k-mesh): from 28 s (bands at 161 k-points) to 43 s (bands at 320 k-points) on 16 vCPUs (AMD EPYC), summing to 3.0 min.", "BoltzTraP2, band interpolation and Boltzmann transport (12 atoms, 6 bands, 649 irreducible k-points): 14 s on 4 vCPUs (AMD EPYC).", "Together these used 51 vCPU-minutes."]}}